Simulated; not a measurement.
{"step": "the O vacancy + H₂ → 2 H on its cations", "site": "a vacancy of O", "place": "1.0 Å into the β-Ga₂O₃ from interface 1, β-Ga₂O₃(-201) under amorphous SiO₂", "stack": "amorphous SiO₂ on β-Ga₂O₃(-201)", "series": ["the reactions of one O vacancy (at O145, a vacancy of O) in a stack of amorphous SiO₂ on β-Ga₂O₃(-201), by the reagent", "the step the O vacancy + H₂ → 2 H on its cations, at the O vacancy of β-Ga₂O₃ in a stack of amorphous SiO₂ on β-Ga₂O₃(-201), by its depth at interface 1, β-Ga₂O₃(-201) under amorphous SiO₂"], "model": "The clean cell has 249 atoms and is 10.6 × 10.6 Å in the plane. It repeats 14 Å of β-Ga₂O₃ and 13 Å of amorphous SiO₂, with no vacuum. The periodic stack has 14 Å of β-Ga₂O₃(-201), at its own lattice, and 13 Å of amorphous SiO₂, with two abrupt interfaces and no hydrogen. The glass was melted and quenched between the crystal's faces, with springs to keep the crystal whole, on the learned potential NEP89, and then annealed on the learned potential PET-MAD, while a restraint kept the layers from polarising along the normal. This one was chosen from 8 that r²SCAN relaxed, by their energies, gaps, built-in fields and odd coordinations. r²SCAN aged it by keeping whichever of 210 local disturbances lowered it, and relaxed its atoms and its period. In r²SCAN its highest filled orbital is a tail state, mostly on one O atom. It is one model of many possible local structures. In HSE06 the clean stack has filled states on O up to 0.4 eV over the crystal's valence edge, which can take a hole from a defect.", "method": "Plane-wave PAW DFT in our DFT code, with waves that fade out about a cutoff of 510 eV and end at 561, the one k-point (¼, ¼, ¼) and 0.01 eV of Gaussian smearing. A model of springs sketched routes for this step, with its possible partners and the sides from which they meet. A learned potential followed those, and proposed 2 routes. The meta-GGA r²SCAN took a single point at each one's top, and relaxed the ends of each, with all atoms free in a fixed lattice. It ran a climbing-image nudged elastic band of five inner images on 1 of them. The screened hybrid HSE06 then relaxed that route's ends and band again. The values in the double range-separated hybrid HISS are single points on HSE06's structures. The values in r²SCAN+rVV10 and the GGA RPBE are single points on r²SCAN's structures. The periodic images of each stage's fitted dipole are removed by this study's own model of layered dielectrics. Every functional's start, top and end were solved with a search for lower electronic states. This is one step at one site of one model, and another mechanism can be lower. The energies have no vibrations, tunnelling or temperature.", "known_errors": "Against 10 measured activation energies of H₂'s reaction with dangling bonds and of the H's loss, with zero-point terms, HSE06 was 0.35 eV off on average (16% of their size). That missed our marks, but beat predicting no change between like cases. The others' mean misses were: HISS 0.36 eV (17%), r²SCAN 0.39 eV (18%). At the Si and Ge of a channel, its barriers counted from H₂ in the gas were on average 0.33 eV too low (21%), and its energies to free an H atom 0.48 eV too high (18%). Some of the measured barriers count from H₂ dissolved in the oxide, which could move that first error by 0.1 eV (6%) either way. Those are all in Si, SiGe, SiC or SiO₂, and no other material's, passivant's or step's energy was checked. In 162 cases drawn at random, a wider search from another seed found a top over 0.1 eV lower in r²SCAN for 11, by up to 1.05 eV (65% of its barrier). In 124 cases, VASP's r²SCAN barrier on the same structures differed by 0.01 eV on average (0.9%). A site alone was relaxed once from the clean stack's structure, with no search for lower forms. ", "conventions": "The reaction energy is the end's less the start's. Each is this route's own local minimum, with the reactants or the products side by side, and their lowest form can lie well under it. Atoms keep their numbers in the clean stack, but for added ones and the site's own H, which follow those, and z runs across the layers. Each near atom is given in one periodic image, so a bond may cross the cell's edge. An IAO charge is an atom's charge in our DFT code's intrinsic atomic orbitals.", "bonds_in_HSE06": {"broken": ["Ga57–Ga58", "H250–H251"], "formed": ["Ga57–H250", "Ga57–H251", "Ga58–H251"]}, "barrier_eV": {"HSE06": 1.84, "HISS": 1.94, "r²SCAN": 1.75, "r²SCAN+rVV10": 1.73, "RPBE": 1.79}, "reverse_barrier_eV": {"HSE06": 2.04, "HISS": 2.35, "r²SCAN": 1.93, "r²SCAN+rVV10": 1.9, "RPBE": 1.49}, "reaction_energy_eV": {"HSE06": -0.2, "HISS": -0.41, "r²SCAN": -0.19, "r²SCAN+rVV10": -0.16, "RPBE": 0.3}, "eV over the neutral site alone and H₂ in the gas": {"start": {"HSE06": 0.11, "HISS": 0.07, "r²SCAN": 0.06, "r²SCAN+rVV10": -0.05, "RPBE": 0.34}, "top": {"HSE06": 1.95, "HISS": 2.01, "r²SCAN": 1.8, "r²SCAN+rVV10": 1.68, "RPBE": 2.13}, "end": {"HSE06": -0.09, "HISS": -0.34, "r²SCAN": -0.13, "r²SCAN+rVV10": -0.21, "RPBE": 0.64}}, "agreement_of_the_functionals": {"spread_of_the_barrier": "0.21 eV, or 11% of HSE06's barrier", "all_give_the_reaction_energy_one_sign": false}, "paths": {"HSE06": {"distance_along_it_angstrom": [0.0, 0.75, 1.27, 2.35, 3.29, 4.24, 5.12], "uncorrected_energy_eV": [0.0, 0.05, 0.15, 0.52, 1.84, 0.14, -0.2], "lengths_angstrom": {"Ga48–H250": [3.84, 3.84, 3.88, 3.89, 3.7, 4.05, 4.47], "Ga57–Ga58": [2.44, 2.43, 2.42, 2.44, 2.74, 2.85, 2.82], "Ga57–H250": [3.4, 3.0, 2.78, 2.29, 1.7, 1.52, 1.51], "Ga57–H251": [3.3, 2.98, 2.7, 2.04, 1.74, 1.99, 1.86], "Ga58–H251": [3.89, 3.44, 3.11, 2.58, 1.97, 1.62, 1.7], "H250–H251": [0.74, 0.74, 0.74, 0.75, 1.06, 2.1, 2.58]}}, "r²SCAN": {"distance_along_it_angstrom": [0.0, 0.82, 1.6, 2.45, 3.28, 4.18, 5.16], "uncorrected_energy_eV": [0.0, 0.07, 0.24, 0.67, 1.74, 0.25, -0.19], "lengths_angstrom": {"Ga48–H250": [3.84, 3.83, 3.89, 3.78, 3.61, 3.95, 4.38], "Ga57–Ga58": [2.42, 2.41, 2.41, 2.48, 2.81, 2.88, 2.82], "Ga57–H250": [3.4, 2.93, 2.62, 2.18, 1.7, 1.52, 1.51], "Ga57–H251": [3.31, 2.92, 2.46, 1.94, 1.78, 2.03, 1.88], "Ga58–H251": [3.87, 3.38, 2.92, 2.47, 1.96, 1.6, 1.69], "H250–H251": [0.74, 0.74, 0.74, 0.75, 1.02, 2.02, 2.56]}}}, "hydrogen's_vibrations_in_r²SCAN": {"moving_atoms_with_all_others_held": ["H250", "H251"], "harmonic_modes_per_cm": {"start": [156, 272, 307, 395, 423, 4389], "top": ["1013i", 618, 921, 1116, 1483, 1682], "end": [479, 718, 792, 1096, 1447, 2208], "H₂ in the gas": [4437]}, "zero_point_energy_to_add_eV": {"barrier": {"H": -0.008, "D": -0.005}, "top_over_H₂_in_the_gas": {"H": 0.09, "D": 0.06}, "reverse_barrier": {"H": -0.057, "D": -0.04}, "reaction_energy": {"H": 0.049, "D": 0.035}}}, "rates": {"about": "Estimates as (kT/h) exp(−barrier/kT), with any zero-point term above, and with no entropy or tunnelling. They are for atoms that already lie as at that end, so the supply of a reactant isn't in them. A barrier under 0.15 eV has none, nor has a path with no top between its ends, or an end that is held or that lies over a dip. The isotope ratio is from the harmonic partition functions of the modes above. An error of 0.1 eV is a factor of 18 at 125 °C, and of 6 at 400 °C.", "forward at 125 °C": {"log10_per_second": {"HSE06": -10.3, "HISS": -11.5, "r²SCAN": -9.1, "r²SCAN+rVV10": -8.9, "RPBE": -9.6}, "spread_in_decades": 2.6, "rate_over_that_with_D_for_every_moving_H": 2.4}, "forward at 400 °C": {"log10_per_second": {"HSE06": -0.6, "HISS": -1.3, "r²SCAN": 0.1, "r²SCAN+rVV10": 0.3, "RPBE": -0.2}, "spread_in_decades": 1.6, "rate_over_that_with_D_for_every_moving_H": 2.2}, "reverse at 125 °C": {"log10_per_second": {"HSE06": -12.2, "HISS": -16.1, "r²SCAN": -10.8, "r²SCAN+rVV10": -10.4, "RPBE": -5.2}, "spread_in_decades": 10.9, "rate_over_that_with_D_for_every_moving_H": 1.9}, "reverse at 400 °C": {"log10_per_second": {"HSE06": -1.7, "HISS": -4.0, "r²SCAN": -0.9, "r²SCAN+rVV10": -0.7, "RPBE": 2.4}, "spread_in_decades": 6.4, "rate_over_that_with_D_for_every_moving_H": 1.6}}, "electrons_in_HSE06": {"gap of β-Ga₂O₃, eV": 4.19, "start": {"iao_charges": {"H250": -0.03, "H251": 0.02, "Ga57": 0.74, "Ga58": 0.88, "Ga48": 1.09}, "localised orbitals over the valence edge of β-Ga₂O₃": [{"eV": 1.52, "spin": "both", "filling": 1.0, "largest_shares": {"Ga57": 0.3, "Ga58": 0.17, "O185": 0.16}}, {"eV": 6.64, "spin": "both", "filling": 0.0, "largest_shares": {"Ga57": 0.12, "Ga48": 0.07, "O144": 0.03, "O185": 0.03}}]}, "top": {"iao_charges": {"H250": -0.06, "H251": 0.09, "Ga57": 0.88, "Ga58": 0.74, "Ga48": 1.06}, "localised orbitals over the valence edge of β-Ga₂O₃": [{"eV": 2.46, "spin": "both", "filling": 1.0, "largest_shares": {"Ga58": 0.2, "H250": 0.2, "H251": 0.16, "Ga57": 0.07}}, {"eV": 6.07, "spin": "both", "filling": 0.0, "largest_shares": {"Ga57": 0.11, "H251": 0.06, "H250": 0.04, "O144": 0.03}}]}, "end": {"iao_charges": {"H250": -0.13, "H251": -0.18, "Ga57": 0.84, "Ga58": 1.05, "Ga48": 1.12}, "localised orbitals over the valence edge of β-Ga₂O₃": [{"eV": 0.75, "spin": "both", "filling": 1.0, "largest_shares": {"H250": 0.28, "O185": 0.21, "O144": 0.09, "O138": 0.09}}]}}, "ends_in_HSE06": {"start": [{"atom": "H250", "bonds_angstrom": {"H251": 0.744}}, {"atom": "H251", "bonds_angstrom": {"H250": 0.744}}, {"atom": "Ga57", "bonds_angstrom": {"O132": 1.854, "O144": 1.9, "O185": 2.233, "Ga58": 2.44}, "bond_angles_degrees": [52.5, 78.6, 100.2, 105.2, 141.5, 153.8]}, {"atom": "Ga58", "bonds_angstrom": {"O203": 1.835, "O138": 1.901, "O149": 1.988, "O185": 2.075, "Ga57": 2.44}}, {"atom": "Ga48", "bonds_angstrom": {"O121": 1.913, "O112": 1.933, "O125": 1.939, "O103": 1.961, "O110": 1.972}}], "end": [{"atom": "H250", "bonds_angstrom": {"Ga57": 1.509}}, {"atom": "H251", "bonds_angstrom": {"Ga58": 1.699, "Ga57": 1.865}, "bond_angles_degrees": [104.7]}, {"atom": "Ga57", "bonds_angstrom": {"H250": 1.509, "O132": 1.843, "H251": 1.865, "O144": 1.962, "O185": 2.169}}, {"atom": "Ga58", "bonds_angstrom": {"H251": 1.699, "O203": 1.817, "O138": 1.863, "O149": 1.97, "O185": 1.986}}, {"atom": "Ga48", "bonds_angstrom": {"O121": 1.918, "O112": 1.927, "O125": 1.93, "O103": 1.951, "O110": 1.963}}]}, "near_atoms_in_HSE06_angstrom": {"start": {"H251": [-0.95, 1.76, 0.61], "H250": [-0.85, 1.43, 1.27], "Ga57": [1.29, -0.16, -0.84], "Ga58": [-0.35, -1.92, -0.46], "O185": [1.54, -2.01, 0.4], "O144": [1.86, 1.65, -0.94], "O203": [-1.09, -2.37, 1.16], "Ga48": [-1.3, 0.9, -2.5], "O125": [-0.85, 2.5, -1.5], "Si171": [-1.06, -1.66, 2.56], "O198": [0.46, -1.22, 2.97], "O121": [-2.88, 0.38, -1.56], "O196": [-2.02, -0.33, 2.69], "O132": [2.71, -1.0, -1.7], "O205": [1.29, 1.21, 2.76], "O149": [-2.15, -2.31, -1.21], "O138": [0.48, -3.18, -1.61], "Ga47": [0.86, 2.8, -2.21], "O103": [0.43, 1.25, -3.36], "Si169": [0.84, 0.08, 3.84], "Si181": [2.53, 2.11, 2.21], "O110": [-1.66, -0.74, -3.53], "O245": [3.69, 1.26, 1.45], "O227": [2.05, 3.34, 1.3], "Ga52": [2.1, -2.63, -2.54], "Ga49": [-3.16, -1.28, -2.45], "O112": [-2.45, 2.08, -3.52], "Ga54": [-2.04, 3.79, -2.18], "Ga59": [-2.75, -3.89, -0.58], "O222": [-2.35, 3.69, 2.25], "Ga55": [-4.1, 1.63, -2.31], "Ga39": [-2.23, 1.91, -5.33]}, "top, those over 0.1 Å from the start": {"H251": [0.0, 0.0, 0.0], "H250": [0.6, 0.47, 0.73], "Ga57": [1.68, -0.2, -0.41], "Ga58": [-0.55, -1.78, -0.64], "O185": [1.64, -1.91, 0.43], "O203": [-1.05, -2.32, 1.08], "O205": [1.26, 1.3, 2.84], "O149": [-2.26, -2.36, -1.27]}, "end, those over 0.1 Å from the start": {"H251": [-0.05, -0.51, -1.01], "H250": [1.32, 0.32, 1.02], "Ga57": [1.66, -0.12, -0.38], "Ga58": [-0.37, -2.08, -0.44], "O185": [1.45, -2.16, 0.34], "O144": [1.9, 1.67, -1.14], "O205": [1.27, 1.33, 2.96], "O103": [0.36, 1.28, -3.46]}}, "run_times": ["r²SCAN relaxation in our DFT code (249 atoms): 51 s on 16 vCPUs (AMD EPYC).", "r²SCAN single point with a search for lower states in our DFT code, 5 runs (248 to 250 atoms): 101 to 445 s each on 16 vCPUs (AMD EPYC, AMD EPYC 9755, Intel Xeon).", "sketches of the reaction's routes from a model of springs: 5 s on 2 vCPUs (AMD EPYC).", "searches for saddles and their ends with a learned potential, and not DFT (250 atoms): 47 s on one shared H100.", "r²SCAN single point in our DFT code, 2 runs (250 atoms): 94 to 122 s each on 16 vCPUs (AMD EPYC 9755).", "r²SCAN relaxation of a reaction's end in our DFT code, 5 runs (248 to 250 atoms): 99 to 236 s each on 16 vCPUs (AMD EPYC, Intel Xeon).", "r²SCAN elastic band in our DFT code (250 atoms): 3,297 s on 16 vCPUs (Intel Xeon).", "HSE06 relaxation in our DFT code (249 atoms): 293 s on 16 vCPUs (AMD EPYC).", "HSE06 single point with a search for lower states in our DFT code (249 atoms): 37 s on one H200.", "HSE06 relaxation of a reaction's end in our DFT code, 2 runs (250 atoms): 403 to 463 s each on 16 vCPUs (Intel Xeon).", "HSE06 elastic band in our DFT code (250 atoms): 5,106 s on 32 vCPUs (AMD EPYC 9755).", "HSE06 single point with a search for lower states in our DFT code, 4 runs (248 to 250 atoms): 36 to 37 s each on one H100.", "HSE06 relaxation of a reaction's end in our DFT code (248 atoms): 20 s on one H100.", "HISS single point with a search for lower states in our DFT code, 5 runs (248 to 250 atoms): 53 to 61 s each on one H100.", "RPBE single point with a search for lower states in our DFT code, 5 runs (248 to 250 atoms): 153 to 206 s each on 16 vCPUs (Intel Xeon).", "r²SCAN+rVV10 single point with a search for lower states in our DFT code, 5 runs (248 to 250 atoms): 169 to 401 s each on 16 vCPUs (Intel Xeon).", "r²SCAN displacements of hydrogen in our DFT code, 3 runs (250 atoms): 707 to 1,498 s each on 16 vCPUs (Intel Xeon)."]}